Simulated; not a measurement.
{"formula": "Sr3PtIn3Ge2", "space_group": "P-62m", "property": "optical response and colour of a metal", "method": {"name": "r²SCAN", "program": "dft", "known_error": "In our tests on 21 metals, its reflectance near 633 nm missed the measured one by 4 percentage points in the median, but by 19 to 28 in copper, TiN and AuAl₂, and in an earlier test by 38 in VN."}, "notes": ["The spectrum is that of independent particles, without local fields or spin–orbit coupling. The free electrons' damping isn't calculated, but taken as 0.1 eV. The transitions between bands are smeared by 0.1 eV, and their lifetimes, which would smooth peaks and dips, are left out.", "A reflectance is a flat surface's at normal incidence, and the colour is that of its mirror reflection in daylight. They and ε are means over polarisations. The film is free-standing and has that mean ε, and the sunlight is AM1.5G. The sphere is far smaller than the wavelength, and a value for a range is a mean over photon energy. The dip is the lowest clear local minimum from 390 to 750 nm, and its place is only rough.", "The lowest plasmon is taken as the first energy at which ε₁ rises through zero with an ε₂ under 2, or under 5 if that zero is sharp. The strongest peak of energy loss can lie far higher. Over 8 eV ε₁ often grazes zero, so the plasmon can be many eV wide, and another zero could have counted. Its energy hasn't been tested against measurement."], "values": {"unscreened_plasma_energy_of_free_electrons_eV": 2.82, "least_unscreened_plasma_energy_over_polarisations_eV": 2.45, "polarisation_of_plasmon_and_onset": "across c", "lowest_plasmon_eV": 12.27, "interband_onset_eV": null, "reflectance_percent": {"450 nm": 46, "550 nm": 58, "633 nm": 61, "650 nm": 60}, "permittivity_at_633_nm": {"ε1": -1.5, "ε2": 28}, "dip_in_reflectance": {"wavelength_nm": 430, "reflectance_percent": 44}, "interband_ε2": {"0.5 eV": 16, "0.75 eV": 23, "1 eV": 20, "1.25 eV": 20, "1.5 eV": 30, "2 eV": 26, "3 eV": 14, "5 eV": 5.3}, "plasmonic_quality_−ε1/ε2_at_633_nm": 0.06, "colour_CIELAB": {"L*": 81, "a*": -1, "b*": 11, "C*": 11}, "sunlight_absorbed_by_an_opaque_piece_percent": 46, "daylight_through_a_10_nm_film_percent": 22, "width_of_hyperbolic_range_eV": 0.0, "absorption_of_a_small_sphere_in_water_um2_per_um3": {"400 to 700 nm": 16, "700 to 1350 nm": 3.8}, "mean_interband_ε2_from_800_to_2500_nm": 22}, "structure": {"cell": {"a": 7.558, "c": 4.606}, "sites": [["Sr", "3f", 0.4166, 0, 0], ["Pt", "1a", 0, 0, 0], ["In", "3g", 0.7621, 0, 0.5], ["Ge", "2d", "1/3", "2/3", 0.5]], "relaxed_in": "r²SCAN", "starting_structure": "a calculated one from the Alexandria database"}, "ground_state": {"method": "r²SCAN", "program": "dft", "energy_above_hull_meV_per_atom": 39, "magnetic_order": "none"}, "notes_on_the_results": {"notes": ["The free electrons' plasma energy is 2.82 eV (3.0 across c and 2.5 along c). The plasmon is given for light polarised across c, where the crystal conducts best. That polarisation's ε₁ first rises through zero at 0.52 eV, but with an ε₂ of 14 that is too damped to count as a plasmon. The lowest zero that is sharp, or has little loss, is the plasmon at 12.27 eV.", "Up to 8 eV, the mean ε₂ of the transitions between bands has local peaks of 23 at 0.7 eV and 31 at 1.7 eV. For light polarised across c, the ε₂ of the transitions between bands is already over 1 at 0.3 eV, the lowest energy that is looked at, so no onset is given. A clear window, in which it stays under 1 just above the plasmon, is looked for only where the plasmon lies under 5 eV.", "At 633 nm, by axis, ε is 2.5 + 30i across c and −9.6 + 24i along c. Depending on the polarisation, it reflects 59% across c and 65% along c, a contrast of 6 points.", "Between 0.5 and 5 eV, a small sphere of it in water absorbs with its most prominent peak at 2.68 eV, where its cross-section for each volume is 23 μm² per μm³ and ε is 0.19 + 6.1i for the polarisation that absorbs most. By 5 eV that cross-section has risen further, to 101. The sphere's plasmon needs ε₁ near −3.5 and a small ε₂.", "From 2.67 eV to 4.49 eV, ε₁ is negative for one polarisation and positive for another, and that is the widest of several such stretches. But to count as hyperbolic it has to be larger in size than ε₂ in both, and no such range is 0.05 eV wide. Within that stretch it comes nearest at 3.24 eV, where ε is −7.6 + 15i across c and 4.6 + 8.8i along c."]}, "run_times": {"this_property": ["r²SCAN single point with independent-particle optics (9 atoms, 360 k-points, 142 bands, k·p interpolation between the k-points): 2.2 min on 4 vCPUs (AMD EPYC)."]}}